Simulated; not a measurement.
{"formula": "CsCuS4", "space_group": "P2_12_12_1", "property": "phonon spectrum", "method": {"name": "harmonic phonons by finite displacements in r²SCAN+rVV10", "program": "The DFT code for the forces and phonopy 4.13 for the interpolation, with our own scripts for the force constants and sums", "known_error": "In our tests of r²SCAN on insulators without moments, the highest optical frequency at Γ, without any longitudinal shift, was typically 1.3% from the measured one (91 crystals) and the entropy at 298 K 1.2% (62), with nine in ten within about 6 and 4%, but one soft polar mode was 30% too low."}, "notes": ["The force constants are from frozen waves at 8 distinct wavevectors, on a superlattice that is at least 10 Å across.", "The LO–TO splitting is from Born charges and ε∞ found by perturbation theory with r²SCAN.", "The optical frequencies at Γ are without the shift of the longitudinal modes.", "The sums over the modes are given whether or not the crystal survives to each temperature, and leave out anharmonicity and thermal expansion.", "An instability between the calculated wavevectors could be missed, as could a weak one to a uniform strain.", "The Debye temperature is that of a Debye spectrum with the same mean frequency, and can lie far from the usual one, which rests on the sound waves.", "The dispersion's lines are in the reciprocal axes of the conventional cell, and run from Γ up to the wave that doubles the primitive cell. A point with * is interpolated, which is least sure for the lowest branches, and can make a real mode imaginary. At ζ = 0 the longitudinal modes have their shift for that direction.", "Wavevectors q are in the reciprocal axes of the conventional cell.", "The remaining notes are on the crystal's structure and ground state.", "r²SCAN+rVV10 puts Cu's and Ag's filled d levels too high, so such a compound's gap is typically 0.6 to 1.1 eV too narrow, and can close."], "values": {"has_imaginary_modes": false, "highest_frequency_cm-1": 485, "optical_frequencies_at_gamma_cm-1": [22, 30, 34, 40, 41, 42, 44, 48, 55, 58, 58, 65, 68, 74, 76, 80, 80, 82, 84, 98, 98, 104, 106, 110, 112, 118, 119, 129, 130, 159, 160, 160, 163, 166, 167, 177, 178, 201, 202, 218, 219, 226, 228, 236, 237, 252, 252, 266, 267, 272, 273, 279, 279, 289, 289, 290, 290, 355, 357, 360, 361, 411, 411, 411, 411, 480, 481, 482, 483], "highest_longitudinal_frequency_at_gamma_cm-1": 485, "frequencies_at_zone_boundary_cm-1": {"q = (0, 0, 1/2)": [14, 14, 21, 21, 34, 34, 38, 38, 45, 45, 48, 48, 57, 57, 63, 63, 76, 76, 81, 81, 83, 83, 98, 98, 108, 108, 113, 113, 118, 118, 132, 132, 160, 160, 161, 161, 167, 167, 178, 178, 202, 202, 218, 218, 227, 227, 237, 237, 252, 252, 267, 267, 273, 273, 279, 279, 289, 289, 290, 290, 356, 356, 360, 360, 411, 411, 411, 411, 481, 481, 482, 482], "q = (0, 1/2, 0)": [22, 22, 30, 30, 40, 40, 44, 44, 49, 49, 57, 57, 61, 61, 65, 65, 70, 70, 73, 73, 78, 78, 96, 96, 106, 106, 113, 113, 120, 120, 127, 127, 159, 159, 164, 164, 167, 167, 178, 178, 201, 201, 219, 219, 228, 228, 236, 236, 252, 252, 267, 267, 273, 273, 278, 278, 289, 289, 290, 290, 356, 356, 360, 360, 411, 411, 413, 413, 480, 480, 484, 484], "q = (0, 1/2, 1/2)": [29, 29, 31, 31, 39, 39, 41, 41, 51, 51, 54, 54, 62, 62, 64, 64, 70, 70, 71, 71, 76, 76, 96, 96, 109, 109, 112, 112, 120, 120, 127, 127, 159, 159, 164, 164, 167, 167, 178, 178, 201, 201, 219, 219, 228, 228, 236, 236, 252, 252, 267, 267, 273, 273, 278, 278, 290, 290, 290, 290, 356, 356, 360, 360, 411, 411, 412, 412, 480, 480, 484, 484], "q = (1/2, 1/2, 0)": [35, 35, 42, 42, 45, 45, 56, 56, 56, 56, 64, 64, 75, 75, 76, 76, 84, 84, 84, 84, 99, 99, 99, 99, 104, 104, 113, 113, 137, 137, 137, 137, 160, 160, 161, 161, 176, 176, 176, 176, 198, 198, 201, 201, 230, 230, 232, 232, 253, 253, 254, 254, 274, 274, 274, 274, 290, 290, 290, 290, 355, 355, 356, 356, 410, 410, 410, 410, 482, 482, 483, 483], "q = (1/2, 0, 0)": [38, 38, 42, 42, 45, 45, 57, 57, 59, 59, 64, 64, 72, 72, 77, 77, 81, 81, 83, 83, 99, 99, 100, 100, 104, 104, 113, 113, 136, 136, 137, 137, 160, 160, 161, 161, 176, 176, 177, 177, 198, 198, 200, 200, 232, 232, 235, 235, 252, 252, 254, 254, 274, 274, 274, 274, 290, 290, 290, 290, 355, 355, 357, 357, 410, 410, 410, 410, 482, 482, 484, 484], "q = (1/2, 0, 1/2)": [40, 40, 42, 42, 52, 52, 53, 53, 60, 60, 60, 60, 74, 74, 74, 74, 82, 82, 82, 82, 99, 99, 99, 99, 109, 109, 110, 110, 136, 136, 137, 137, 160, 160, 161, 161, 176, 176, 177, 177, 198, 198, 200, 200, 232, 232, 234, 234, 252, 252, 253, 253, 274, 274, 274, 274, 290, 290, 290, 290, 355, 355, 357, 357, 410, 410, 410, 410, 482, 482, 484, 484], "q = (1/2, 1/2, 1/2)": [40, 40, 40, 40, 52, 52, 52, 52, 58, 58, 58, 58, 74, 74, 74, 74, 84, 84, 84, 84, 99, 99, 99, 99, 109, 109, 109, 109, 137, 137, 137, 137, 161, 161, 161, 161, 176, 176, 176, 176, 200, 200, 200, 200, 231, 231, 231, 231, 254, 254, 254, 254, 274, 274, 274, 274, 290, 290, 290, 290, 356, 356, 356, 356, 410, 410, 410, 410, 483, 483, 483, 483]}, "dispersion_cm-1": {"(ζ, 0, 0)": {"ζ = 0": [0, 0, 0, 22, 30, 34, 40, 41, 43, 44, 48, 55, 58, 61, 65, 68, 74, 76, 80, 81, 81, 84, 98, 98, 104, 106, 110, 112, 118, 119, 129, 130, 159, 160, 160, 164, 166, 167, 177, 178, 201, 202, 218, 219, 226, 229, 236, 237, 252, 252, 266, 267, 273, 273, 279, 279, 289, 289, 290, 290, 355, 357, 360, 365, 411, 411, 411, 411, 481, 482, 483, 485], "ζ = 1/4*": [27, 34, 35, 38, 39, 42, 43, 47, 56, 57, 59, 62, 64, 69, 73, 74, 74, 79, 89, 91, 98, 99, 100, 100, 104, 105, 107, 113, 114, 116, 126, 126, 159, 162, 163, 165, 169, 169, 176, 178, 197, 198, 212, 213, 230, 233, 234, 236, 249, 250, 261, 262, 272, 272, 278, 278, 289, 290, 290, 290, 355, 357, 358, 361, 410, 411, 411, 411, 482, 482, 484, 484], "ζ = 1/2": [38, 38, 42, 42, 45, 45, 57, 57, 59, 59, 64, 64, 72, 72, 77, 77, 81, 81, 83, 83, 99, 99, 100, 100, 104, 104, 113, 113, 136, 136, 137, 137, 160, 160, 161, 161, 176, 176, 177, 177, 198, 198, 200, 200, 232, 232, 235, 235, 252, 252, 254, 254, 274, 274, 274, 274, 290, 290, 290, 290, 355, 355, 357, 357, 410, 410, 410, 410, 482, 482, 484, 484]}, "(0, ζ, 0)": {"ζ = 0": [0, 0, 0, 22, 30, 34, 40, 41, 42, 45, 48, 55, 58, 58, 66, 69, 74, 76, 80, 81, 84, 88, 98, 98, 104, 106, 110, 112, 118, 119, 129, 130, 159, 160, 160, 163, 166, 169, 177, 178, 201, 202, 218, 219, 226, 228, 237, 238, 252, 252, 266, 267, 272, 273, 279, 279, 289, 289, 290, 290, 357, 357, 360, 361, 411, 411, 411, 414, 481, 481, 483, 485], "ζ = 1/4*": [12, 17, 27, 29, 35, 37, 40, 41, 44, 48, 48, 56, 58, 59, 67, 70, 70, 73, 77, 80, 82, 82, 97, 97, 105, 106, 112, 112, 119, 119, 128, 129, 159, 159, 162, 163, 167, 168, 178, 178, 201, 201, 218, 219, 226, 228, 237, 237, 252, 252, 266, 267, 273, 273, 279, 279, 289, 289, 290, 290, 356, 357, 360, 361, 411, 411, 412, 413, 480, 480, 484, 485], "ζ = 1/2": [22, 22, 30, 30, 40, 40, 44, 44, 49, 49, 57, 57, 61, 61, 65, 65, 70, 70, 73, 73, 78, 78, 96, 96, 106, 106, 113, 113, 120, 120, 127, 127, 159, 159, 164, 164, 167, 167, 178, 178, 201, 201, 219, 219, 228, 228, 236, 236, 252, 252, 267, 267, 273, 273, 278, 278, 289, 289, 290, 290, 356, 356, 360, 360, 411, 411, 413, 413, 480, 480, 484, 484]}, "(0, 0, ζ)": {"ζ = 0": [0, 0, 0, 23, 30, 34, 40, 41, 42, 44, 48, 55, 58, 58, 65, 68, 76, 76, 80, 80, 82, 84, 98, 98, 104, 106, 112, 118, 118, 119, 129, 135, 159, 160, 160, 163, 166, 167, 177, 178, 201, 203, 218, 219, 226, 228, 236, 238, 252, 252, 266, 267, 272, 273, 279, 279, 289, 289, 290, 290, 355, 357, 360, 361, 411, 411, 411, 411, 481, 481, 482, 483], "ζ = 1/4*": [8, 11, 18, 20, 29, 36, 39, 40, 45, 45, 46, 55, 55, 60, 62, 66, 76, 76, 81, 81, 82, 84, 98, 98, 105, 108, 111, 117, 118, 119, 130, 134, 159, 160, 160, 162, 167, 167, 177, 178, 202, 203, 218, 219, 226, 228, 237, 237, 252, 252, 267, 267, 273, 273, 279, 279, 289, 289, 290, 290, 355, 357, 360, 361, 411, 411, 411, 411, 481, 481, 482, 483], "ζ = 1/2": [14, 14, 21, 21, 34, 34, 38, 38, 45, 45, 48, 48, 57, 57, 63, 63, 76, 76, 81, 81, 83, 83, 98, 98, 108, 108, 113, 113, 118, 118, 132, 132, 160, 160, 161, 161, 167, 167, 178, 178, 202, 202, 218, 218, 227, 227, 237, 237, 252, 252, 267, 267, 273, 273, 279, 279, 289, 289, 290, 290, 356, 356, 360, 360, 411, 411, 411, 411, 481, 481, 482, 482]}}, "density_of_states": {"bin_width_cm-1": 25, "percent_of_modes": [1, 10, 12, 9, 9, 3, 8, 6, 4, 6, 8, 8, 0, 0, 6, 0, 6, 0, 0, 6]}, "mean_frequency_cm-1": 192, "mean_frequency_by_element_cm-1": {"Cs": 58, "Cu": 131, "S": 241}, "debye_temperature_of_the_mean_frequency_K": 369, "widest_gap_cm-1": 66, "branch_groups": [{"branches": 32, "range_cm-1": [0, 137], "kinetic_energy_percent": {"S": 38, "Cs": 37, "Cu": 24}}, {"branches": 8, "range_cm-1": [159, 178], "kinetic_energy_percent": {"S": 78, "Cu": 20}}, {"branches": 4, "range_cm-1": [194, 219], "kinetic_energy_percent": {"S": 75, "Cu": 25}}, {"branches": 4, "range_cm-1": [226, 238], "kinetic_energy_percent": {"S": 82, "Cu": 17}}, {"branches": 8, "range_cm-1": [249, 279], "kinetic_energy_percent": {"S": 93}}, {"branches": 4, "range_cm-1": [289, 290], "kinetic_energy_percent": {"S": 94}}, {"branches": 4, "range_cm-1": [355, 365], "kinetic_energy_percent": {"S": 99}}, {"branches": 4, "range_cm-1": [410, 414], "kinetic_energy_percent": {"S": 100}}, {"branches": 4, "range_cm-1": [480, 485], "kinetic_energy_percent": {"S": 100}}], "zero_point_energy_meV_per_atom": 35.7, "vibrational_free_energy_meV_per_atom": {"50 K": 35, "100 K": 30, "200 K": 9, "298 K": -22, "600 K": -159, "1000 K": -399}, "vibrational_entropy_J_per_K_mol_atoms": {"50 K": 5.7, "100 K": 13.6, "200 K": 25.9, "298 K": 34.6, "600 K": 51.1, "1000 K": 63.7}, "isochoric_heat_capacity_J_per_K_mol_atoms": {"50 K": 8.3, "100 K": 14.7, "200 K": 20.6, "298 K": 22.7, "600 K": 24.3, "1000 K": 24.7}, "isochoric_specific_heat_at_298_K_J_per_g_K": 0.419, "mean_on_site_force_constant_N_per_m": {"Cs": 32, "Cu": 81, "S": 139}, "rms_displacement_along_one_axis_at_298_K_Å": {"Cs": 0.158, "Cu": 0.135, "S": 0.132}, "rms_displacement_along_one_axis_at_0_K_Å": {"Cs": 0.05, "Cu": 0.052, "S": 0.058}, "rms_displacement_by_axis_at_298_K_Å": {"Cs": {"a": 0.169, "b": 0.16, "c": 0.145}, "Cu": {"a": 0.105, "b": 0.14, "c": 0.156}, "S": {"a": 0.112, "b": 0.134, "c": 0.149}}}, "structure": {"cell": {"a": 5.208, "b": 8.713, "c": 13.472}, "sites": [["Cs", "4a", 0.1633, 0.0713, 0.3353], ["Cu", "4a", 0.0338, 0.1423, 0.0623], ["S", "4a", 0.0682, 0.568, 0.9239], ["S", "4a", 0.1212, 0.706, 0.5926], ["S", "4a", 0.1506, 0.3597, 0.8486], ["S", "4a", 0.1818, 0.9007, 0.0963]], "relaxed_in": "r²SCAN+rVV10", "starting_structure": "a measured one from the Crystallography Open Database"}, "ground_state": {"method": "r²SCAN+rVV10", "program": "dft", "energy_above_hull_meV_per_atom": 5, "magnetic_order": "none"}, "notes_on_the_results": {"notes": ["The zone's boundary is listed only where a wave doubles the cell. The softest mode there has 42% of its kinetic energy on Cs, 38% on S and 20% on Cu, and moves the atoms mostly along b."]}, "run_times": {"this_property": ["r²SCAN+rVV10 single point, 166 runs: from 14 s (24 atoms, 48 k-points) to 78 s (48 atoms, 24 k-points) on 16 vCPUs, summing to 85 min.", "r²SCAN DFPT permittivity and Born charges with their ground state (24 atoms, 30 k-points, further k-points of its own for the field's response): 71 s on 16 vCPUs (AMD EPYC).", "phonopy, phonon spectrum and thermal properties from given force constants (24 atoms): 7 s on 4 vCPUs (Intel Xeon).", "phonopy, phonon density of states from given force constants (24 atoms): 2 s on 4 vCPUs (Intel Xeon).", "phonopy, phonon dispersion from given force constants (24 atoms): 2 s on 4 vCPUs (Intel Xeon).", "Together these used 23 vCPU-hours."]}}